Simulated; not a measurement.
{"formula": "YbMgH4", "space_group": "Cmc2_1", "property": "orbital make-up of the electronic states", "method": {"name": "r²SCAN, with Löwdin's projections of the states", "program": "our DFT code", "known_error": "In our tests on 61 crystals, our DFT code and VASP agreed within 0.05 eV on a centre and 1 point on a share nine times in ten, but another choice of orbitals often changes a share by 10 to 60% of itself, and typically moves a centre by 0.1 eV, or by 0.3 for an early metal's d and 0.7 for a metal's p."}, "notes": ["Our DFT code projects the states on free atoms' orbitals, made orthogonal by Löwdin's method, and our own script averages over energy, so counts and shares are approximate.", "A shell's centre is the mean energy of the middle 80% of its filled states, over all its element's atoms, and its marks are the means around their 10% and 90% points. Its count includes its share of the bonds, so a formally empty shell has one too.", "Energies are from the valence-band top, and states are counted down to −12 eV, or −17 for Yb 5d. A shell may have gaps between its marks, so its centre is a mean and needn't be a level. Weight in a distant band can pull a mark far out, and the centre too.", "The shares of the highest filled and the lowest empty state are means over any states that are degenerate with them. Those within 0.3 eV can differ, since a flatter band nearby can outweigh that state.", "The rest of the states lies in shells that aren't named, such as most elements' outer s, or in no orbital, as between the atoms. Most metals' empty p shells aren't projected on, so their neighbours' counts and shares take in part of that weight.", "The d shell of Yb is wide enough to take in part of the neighbours' states, so its weight in the filled states can be too high.", "These states are calculated without spin–orbit coupling, which would split Yb 4f, and could mix or swap the make-up of the band edges.", "The remaining notes are on the crystal's structure and ground state.", "r²SCAN binds trivalent Yb too weakly, by about 0.6 eV for each Yb atom beyond its usual error, and divalent YbCl₂ by 0.4, in our tests against measurement.", "r²SCAN puts ytterbium's filled 4f states too high, so the real gap may be much wider than r²SCAN's.", "With spin–orbit coupling a gap in r²SCAN is usually too narrow, so it needn't be nearer the real one than the gap without."], "values": {"filled_shells": {"Yb 5d": {"electrons_per_atom": 1.9, "centre_eV": -5.13, "lower_mark_eV": -7.3, "upper_mark_eV": -2.4}, "Yb 4f": {"electrons_per_atom": 13.8, "centre_eV": -0.23, "lower_mark_eV": -0.3, "upper_mark_eV": -0.2}, "H 1s": {"electrons_per_atom": 1.3, "centre_eV": -5.28, "lower_mark_eV": -7.7, "upper_mark_eV": -3.6}}, "shares_within_0.3_eV_of_the_valence_band_top_percent": {"Yb 4f": 99, "Yb 5d": 1}, "shares_within_0.3_eV_of_the_conduction_band_bottom_percent": {"Yb 5d": 69, "Yb 4f": 12, "H 1s": 6, "the rest": 12}, "shares_of_the_highest_filled_state_percent": {"Yb 4f": 87, "H 1s": 7, "Yb 5d": 3, "the rest": 2}, "shares_of_the_lowest_empty_state_percent": {"Yb 5d": 68, "Yb 4f": 17, "H 1s": 4, "the rest": 11}}, "structure": {"cell": {"a": 3.661, "b": 13.079, "c": 5.325}, "sites": [["Yb", "4a", 0, 0.1638, 0], ["Mg", "4a", 0, 0.4176, 0.0596], ["H", "4a", 0, 0.0787, 0.6259], ["H", "4a", 0, 0.2944, 0.2677], ["H", "4a", 0, 0.3265, 0.7772], ["H", "4a", 0, 0.4482, 0.4356]], "relaxed_in": "r²SCAN", "starting_structure": "a calculated one from the Alexandria database"}, "ground_state": {"method": "r²SCAN", "program": "our DFT code", "energy_above_hull_meV_per_atom": 38, "magnetic_order": "none"}, "notes_on_the_results": {"notes": ["The remaining notes are on the crystal's structure and ground state.", "Spin–orbit coupling takes the ground state's density of states at the Fermi level from 0.00 to 0.29 per eV per atom."]}, "run_times": {"this_property": ["Our DFT code, r²SCAN single point with density of states (12 atoms, 384 k-points, 2,816-point k-mesh for the density of states): 32 s on 16 vCPUs (AMD EPYC)."]}}